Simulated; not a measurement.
{"formula": "YMgCuP2", "space_group": "P3m1", "property": "refractive index and optical absorption", "method": {"name": "r²SCAN by independent particles, moved to HSE06's gap, without excitons, local fields, phonons or spin–orbit coupling", "program": "dft", "known_error": "In our tests on 54 crystals with direct gaps over 1.2 eV, it missed the refractive index measured below the gap by 3% on average, while Abbe numbers were about a quarter too high, and absorption near the edge was often only half the measured."}, "notes": ["The onsets share the error of HSE06's gap. In our tests on 80 compounds of Cu or Ag, HSE06 missed the measured gap by 0.35 eV on average, and was usually too narrow."], "caution": "Some of these results are doubtful; see the notes after them.", "structure": {"cell": {"a": 4.022, "c": 6.752}, "sites": [["Y", "1a", 0, 0, 0], ["Mg", "1b", "1/3", "2/3", 0.3996], ["Cu", "1c", "2/3", "1/3", 0.6759], ["P", "1b", "1/3", "2/3", 0.767], ["P", "1c", "2/3", "1/3", 0.2575]], "relaxed_in": "r²SCAN", "starting_structure": "a calculated one, made by putting other elements into a structure from the Materials Project or the Crystallography Open Database and relaxing it with the learned potential PET-OMat"}, "values": {"refractive_index_at_long_wavelengths": 3.33, "electronic_permittivity": 11.1, "refractive_index_at_589_nm": 4.54, "refractive_index_at_589_nm_by_polarisation": {"across c": 4.45, "along c": 4.72}, "birefringence_at_long_wavelengths": 0.041, "birefringence_at_589_nm": 0.264, "abbe_number": null, "onset_of_direct_absorption_at_1_per_μm_eV": 2.13, "onset_above_band_gap_eV": 1.37, "onset_of_direct_absorption_at_10_per_μm_eV": 2.2, "direct_absorption_at_589_nm_per_μm": 0.4, "efficiency_of_an_ideal_solar_cell_0.5_μm_thick_by_direct_absorption_percent": 5.1}, "ground_state": {"method": "r²SCAN", "program": "dft", "energy_above_hull_meV_per_atom": 0, "magnetic_order": "none"}, "notes_on_the_results": {"notes": ["Every transition is moved up by 0.49 eV, which makes the least direct gap 1.95 eV, as in HSE06. The band gap in HSE06 is 0.76 eV, and without phonons nothing is absorbed between the two.", "The transition across r²SCAN's least direct gap, at Γ, is weak: its Kane energy 2|p|²/m is 0.23 eV, as a mean over polarisations (0.35 across c and 0.00 along c). That is summed over the 2 transitions within about 0.03 eV of the lowest. The first transition at that point whose mean Kane energy is 1 eV or more lies 0.37 eV higher.", "The polarisations' onsets lie close together: their spread, from where one reaches 1 per μm to where all do, is 0.01 eV.", "Up to 9 eV, the mean ε₂, smoothed, has peaks of 17 at 2.7 eV and 13 at 3.7 eV.", "Light of 589 nm lies above the direct gap, so the index there is the real part of a complex one, which we haven't tested and which can change fast with the wavelength. The mean index rises by 0.4421 from 656 to 486 nm, for an Abbe number of 8.1, which doesn't count, since the crystal absorbs at or near those wavelengths.", "Sunlight (AM1.5G) offers 56.8 mA/cm² above the band gap of 0.76 eV, of which a film 500 nm thick on a mirror, with no reflection at its front, absorbs 12.5 by direct transitions. With only the radiative loss of a perfect absorber with that gap, a film's efficiency would be 5.1%. With so indirect a gap a real film also absorbs with a phonon's help, as silicon does, and could be far more efficient.", "The remaining notes are on the crystal's structure and ground state.", "In r²SCAN, a gap as narrow as this crystal's is often half the real one, or less."]}, "run_times": {"this_property": ["HSE06 single point with band energies (5 atoms, 196 k-points, bands at 3 k-points): 22 s on 16 vCPUs (AMD EPYC).", "r²SCAN single point with independent-particle optics, 2 runs (5 atoms, 450 k-points): 13 s (1 k-point for the optics, 13 empty bands) and 4.1 min (25 empty bands) on 4 vCPUs (AMD EPYC).", "Together these used 23 vCPU-minutes."]}}